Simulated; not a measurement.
{"formula": "K4NpO2(SO4)2Cl", "space_group": "P2/c", "property": "effective masses", "method": {"name": "r²SCAN without spin–orbit coupling or phonons, as the bare bands' conductivity masses, averaged over each edge's carriers at 300 K", "program": "The DFT code and BoltzTraP2 26.3.1"}, "notes": ["A carrier's mass is the harmonic mean over directions.", "The distance to the next band is the least at one k-point, among the states within 0.1 eV of the edge.", "A density-of-states mass is that of one band with both spins which would hold as many carriers.", "The moments are held in their order, which a real crystal may have lost at 300 K. Another order, even of nearly the same energy, can halve or double a heavy mass.", "Values are capped at 50 mₑ. A heavier mass is only rough, and the interpolation's noise can make it far too light.", "In reality an actinide's 5f bands are much changed by spin–orbit coupling and by correlation, which are left out, so the figures for any edge that is made of them are only a rough guide.", "Coordinates of k are in the reciprocal axes of the conventional cell.", "The remaining notes are on the crystal's structure and ground state.", "A partly filled 5f shell has several states in r²SCAN, and a calculation can end in one that is up to 0.1 eV per atom above the lowest, with another gap and another ranking of the magnetic orders.", "The ground state's moments on neptunium are the spins alone, without the orbital moments that spin–orbit coupling brings. The real moments on neptunium, and their order, may be quite different, or they may vanish.", "r²SCAN puts the filled 5f levels of neptunium too high and the empty ones too low, so the real gap may be much wider than r²SCAN's, as it was by 1.5 to 2 eV in our tests of three dioxides.", "With spin–orbit coupling a gap in r²SCAN is usually too narrow, so it needn't be nearer the real one than the gap without.", "r²SCAN can choose the wrong magnetic order, or give one to a crystal that really has none."], "caution": "Some of these results are doubtful; see the notes after them.", "structure": {"cell": {"a": 10.042, "b": 4.526, "c": 15.533, "beta": 115.49}, "sites": [["K", "4g", 0.1659, 0.2341, 0.1067], ["K", "4g", 0.4351, 0.2293, 0.8712], ["Np", "2e", 0, 0.7405, 0.25], ["S", "4g", 0.2033, 0.3468, 0.4319], ["Cl", "2f", 0.5, 0.266, 0.25], ["O", "4g", 0.0847, 0.2322, 0.3389], ["O", "4g", 0.154, 0.261, 0.717], ["O", "4g", 0.1709, 0.2566, 0.5114], ["O", "4g", 0.1892, 0.3254, 0.9202], ["O", "4g", 0.3497, 0.2529, 0.4439]], "relaxed_in": "r²SCAN", "starting_structure": "a calculated one from the Materials Project"}, "values": {"electron_mass_mₑ": "over 50", "electron_masses_by_direction_mₑ": {"along b": "over 50", "along c": "over 50", "normal to the bc plane": "over 50"}, "electron_density_of_states_mass_mₑ": 17, "effective_density_of_conduction_states_at_300_K_per_cm3": 1.8e+21, "conduction_bottom_at": "Γ", "distance_to_the_next_conduction_band_of_its_spin_eV": 0.0, "distance_to_the_conduction_bottom_of_the_other_spin_eV": 0.22, "hole_mass_mₑ": "over 50", "hole_masses_by_direction_mₑ": {"along b": 32, "at 12° from the normal to the bc plane": "over 50", "at 12° from c": "over 50"}, "hole_density_of_states_mass_mₑ": 16, "effective_density_of_valence_states_at_300_K_per_cm3": 1.7e+21, "valence_top_at": "zone-boundary point k = (0, 0.5, 0)", "distance_to_the_next_valence_band_of_its_spin_eV": 0.0, "distance_to_the_valence_top_of_the_other_spin_eV": 1.57}, "ground_state": {"method": "r²SCAN", "program": "dft", "energy_above_hull_meV_per_atom": 0, "magnetic_order": "ferromagnetic", "kind_of_order_is_decided_in_this_method": false}, "notes_on_the_results": {"notes": ["Electrons, whose edge lies at Γ: 58 mₑ along b, 35000 along c and over 100000 normal to the bc plane, with a harmonic mean of 170. Their density-of-states mass, that of one band with both spins which would hold as many carriers as all their valleys do, is 16.9 mₑ. Two bands of one spin meet at the edge, to within 5 meV. The other spin's edge lies about 0.22 eV higher.", "Holes, whose edge lies at the zone-boundary point k = (0, 0.5, 0): 32.5 mₑ along b, 68000 at 12° from the normal to the bc plane and over 100000 at 12° from c, with a harmonic mean of 98. Their density-of-states mass, that of one band with both spins which would hold as many carriers as all their valleys do, is 16.3 mₑ. Two bands of one spin meet at the edge, to within 5 meV. The other spin's edge lies about 1.57 eV lower.", "HSE06 puts the conduction bottom at zone-boundary point k = (0, 0.5, 0.5), so the electrons' masses may differ from these.", "HSE06 puts the valence top at zone-boundary point k = (0, 0.5, 0.5), so the holes' masses may differ from these.", "The gap of these bands, 1.81 eV, is well under HSE06's, 4.09, so their edges may be other states than the real ones, or have other shapes.", "The remaining notes are on the crystal's structure and ground state.", "The magnetic order is undecided, since the lowest states are too close to rank with confidence."], "on_the_method": {"known_error": "We have no test on magnets or on bands as narrow as its electrons' and holes', whose masses depend strongly on the functional, and whose real carriers often hop as small polarons."}}, "run_times": {"this_property": ["r²SCAN single point with band energies, 5 runs (36 atoms, 60 k-points, spin-polarised): from 95 s (bands at 1 k-point) to 4.8 min (bands at 320 k-points) on 16 vCPUs (AMD EPYC), summing to 14 min.", "BoltzTraP2, band interpolation and Boltzmann transport (36 atoms, 10 bands, 32 irreducible k-points): 3 s on 4 vCPUs (AMD EPYC).", "Together these used 3.9 vCPU-hours."]}}